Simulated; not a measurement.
{"formula": "Nd2Sn2O7", "space_group": "Fd-3m", "property": "shifts of the vibrations at Γ with pressure", "method": {"name": "harmonic modes at Γ, from force constants by perturbation theory in r²SCAN, in cells with 2% less and more volume, with the shape and atoms relaxed", "program": "Our DFT code, with our own scripts for the modes and their slopes", "known_error": "In our tests on 14 insulators without moments, half of 62 measured slopes, all under 10 cm⁻¹ per GPa, were met within 0.4, and nine in ten within 1.1."}, "notes": ["A Grüneisen parameter is −d ln ν/d ln V, and a slope is that times the frequency over the bulk modulus, both at zero pressure and 0 K.", "In our tests, two codes' Grüneisen parameters differed by up to 0.15 for lines above 170 cm⁻¹, and mostly by up to 0.4 for those from 90 to 150, and none under 90 was compared. For a line near 90 cm⁻¹ that pressure softens fast, they were −5.9 and −4.4.", "Polar modes are taken at their transverse frequencies.", "Our tests of these vibrations against measurement had no crystal with a partly filled 4f shell in the core.", "The values leave out spin–orbit coupling.", "The remaining notes are on the crystal's structure and ground state.", "Nd is calculated as trivalent, with its 4f electrons held in the core, so their moment and levels are left out. Its PAW file is pslibrary's, regenerated with an added f projector that was set by agreement with VASP.", "The gap in r²SCAN is usually too narrow, but the 4f levels that are left out, above all Pr's and Tb's, can really lie inside a wide gap, and make the real one narrower still.", "The ground state's values with spin–orbit coupling are our DFT code's without it, plus the changes that VASP finds in r²SCAN, since our DFT code can't add it with our PAW files that hold 4f electrons in the core."], "structure": {"origin_choice": 2, "cell": {"a": 10.616}, "sites": [["Nd", "16c", 0, 0, 0], ["Sn", "16d", 0.5, 0.5, 0.5], ["O", "8a", 0.125, 0.125, 0.125], ["O", "48f", 0.4175, 0.125, 0.125]], "relaxed_in": "r²SCAN", "starting_structure": "a calculated one from the Materials Project"}, "values": {"highest_mode_slope_cm-1_per_GPa": 5.6, "highest_mode_gruneisen_parameter": 1.43, "least_gruneisen_parameter_of_modes_from_50_cm-1": 0.7, "modes": [{"frequency_cm-1": 64, "symmetry": "T2u", "allowed_in": "neither Raman nor infrared", "gruneisen_parameter": 5.7, "slope_cm-1_per_GPa": 2.0, "kinetic_energy_and_motion": "Nd 99%"}, {"frequency_cm-1": 100, "symmetry": "Eu", "allowed_in": "neither Raman nor infrared", "gruneisen_parameter": 0.9, "slope_cm-1_per_GPa": 0.5, "kinetic_energy_and_motion": "Nd 75%, Sn 21%"}, {"frequency_cm-1": 107, "symmetry": "T1u", "allowed_in": "infrared", "gruneisen_parameter": 2.3, "slope_cm-1_per_GPa": 1.3, "kinetic_energy_and_motion": "Sn 47%, Nd 44%"}, {"frequency_cm-1": 142, "symmetry": "T1u", "allowed_in": "infrared", "gruneisen_parameter": 0.9, "slope_cm-1_per_GPa": 0.7, "kinetic_energy_and_motion": "Nd 89%"}, {"frequency_cm-1": 159, "symmetry": "T2u", "allowed_in": "neither Raman nor infrared", "gruneisen_parameter": 1.1, "slope_cm-1_per_GPa": 0.9, "kinetic_energy_and_motion": "Sn 88%"}, {"frequency_cm-1": 190, "symmetry": "Eu", "allowed_in": "neither Raman nor infrared", "gruneisen_parameter": 1.81, "slope_cm-1_per_GPa": 1.9, "kinetic_energy_and_motion": "Sn 39%, O 38%, Nd 23%"}, {"frequency_cm-1": 208, "symmetry": "T1u", "allowed_in": "infrared", "gruneisen_parameter": 1.49, "slope_cm-1_per_GPa": 1.7, "kinetic_energy_and_motion": "Sn 61%, O 32%"}, {"frequency_cm-1": 251, "symmetry": "T1g", "allowed_in": "neither Raman nor infrared", "gruneisen_parameter": 1.6, "slope_cm-1_per_GPa": 2.2, "kinetic_energy_and_motion": "O 100%"}, {"frequency_cm-1": 253, "symmetry": "A2u", "allowed_in": "neither Raman nor infrared", "gruneisen_parameter": 1.66, "slope_cm-1_per_GPa": 2.3, "kinetic_energy_and_motion": "Sn 68%, Nd 29%"}, {"frequency_cm-1": 277, "symmetry": "A2u", "allowed_in": "neither Raman nor infrared", "gruneisen_parameter": 1.07, "slope_cm-1_per_GPa": 1.6, "kinetic_energy_and_motion": "Nd 70%, Sn 30%"}, {"frequency_cm-1": 285, "symmetry": "T2u", "allowed_in": "neither Raman nor infrared", "gruneisen_parameter": 1.31, "slope_cm-1_per_GPa": 2.1, "kinetic_energy_and_motion": "O 94%"}, {"frequency_cm-1": 309, "symmetry": "T2g", "allowed_in": "Raman", "gruneisen_parameter": 1.55, "slope_cm-1_per_GPa": 2.6, "kinetic_energy_and_motion": "O 100%"}, {"frequency_cm-1": 316, "symmetry": "T1u", "allowed_in": "infrared", "gruneisen_parameter": 0.7, "slope_cm-1_per_GPa": 1.2, "kinetic_energy_and_motion": "O 82%"}, {"frequency_cm-1": 345, "symmetry": "Eg", "allowed_in": "Raman", "gruneisen_parameter": 1.5, "slope_cm-1_per_GPa": 2.9, "kinetic_energy_and_motion": "O 100%"}, {"frequency_cm-1": 356, "symmetry": "T1u", "allowed_in": "infrared", "gruneisen_parameter": 1.95, "slope_cm-1_per_GPa": 3.8, "kinetic_energy_and_motion": "O 70%, Sn 22%"}, {"frequency_cm-1": 390, "symmetry": "Eu", "allowed_in": "neither Raman nor infrared", "gruneisen_parameter": 1.36, "slope_cm-1_per_GPa": 2.9, "kinetic_energy_and_motion": "O 58%, Sn 40%; stretches Sn–O"}, {"frequency_cm-1": 413, "symmetry": "T1u", "allowed_in": "infrared", "gruneisen_parameter": 1.66, "slope_cm-1_per_GPa": 3.8, "kinetic_energy_and_motion": "O 88%"}, {"frequency_cm-1": 417, "symmetry": "T2g", "allowed_in": "Raman", "gruneisen_parameter": 1.34, "slope_cm-1_per_GPa": 3.1, "kinetic_energy_and_motion": "O 100%"}, {"frequency_cm-1": 456, "symmetry": "A2u", "allowed_in": "neither Raman nor infrared", "gruneisen_parameter": 0.88, "slope_cm-1_per_GPa": 2.2, "kinetic_energy_and_motion": "O 98%"}, {"frequency_cm-1": 489, "symmetry": "A1g", "allowed_in": "Raman", "gruneisen_parameter": 1.14, "slope_cm-1_per_GPa": 3.1, "kinetic_energy_and_motion": "O 100%"}, {"frequency_cm-1": 516, "symmetry": "T1g", "allowed_in": "neither Raman nor infrared", "gruneisen_parameter": 2.02, "slope_cm-1_per_GPa": 5.8, "kinetic_energy_and_motion": "O 100%; stretches Sn–O"}, {"frequency_cm-1": 545, "symmetry": "T2g", "allowed_in": "Raman", "gruneisen_parameter": 1.29, "slope_cm-1_per_GPa": 3.9, "kinetic_energy_and_motion": "O 100%"}, {"frequency_cm-1": 587, "symmetry": "T1u", "allowed_in": "infrared", "gruneisen_parameter": 1.73, "slope_cm-1_per_GPa": 5.6, "kinetic_energy_and_motion": "O 95%; stretches Sn–O"}, {"frequency_cm-1": 661, "symmetry": "T2u", "allowed_in": "neither Raman nor infrared", "gruneisen_parameter": 1.65, "slope_cm-1_per_GPa": 6.0, "kinetic_energy_and_motion": "O 96%; stretches Sn–O"}, {"frequency_cm-1": 708, "symmetry": "T2g", "allowed_in": "Raman", "gruneisen_parameter": 1.43, "slope_cm-1_per_GPa": 5.6, "kinetic_energy_and_motion": "O 100%; stretches Sn–O"}], "bulk_modulus_GPa": 181}, "measured": ["Measured: bulk modulus 199.2 GPa (powder, ultrasonic resonance).", "Measured: bulk modulus 199 GPa (polycrystal, ultrasonic resonance)."], "ground_state": {"method": "r²SCAN", "program": "our DFT code", "energy_above_hull_meV_per_atom": 0, "magnetic_order_without_4f_moments": "none"}, "notes_on_the_results": {"notes": ["A separate calculation of its harmonic spectrum, by frozen waves, found no imaginary mode at its own wavevectors."]}, "run_times": {"this_property": ["Our DFT code, r²SCAN relaxation in a fixed cell, 3 runs (22 atoms, 5×5×5 k-mesh): from 9 s (3 steps) to 11 s (2 steps) on 16 vCPUs (AMD EPYC), summing to 29 s.", "Our DFT code, r²SCAN DFPT Γ-point phonons with their ground state, 3 runs (22 atoms, 3×3×3 k-mesh): 1.8 to 3.0 min each on 16 vCPUs (Intel Xeon), summing to 7.0 min.", "Together these used 2.0 vCPU-hours."]}}